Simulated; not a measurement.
{"formula": "Ba2NiAs3", "space_group": "Fmmm", "property": "Bader charges", "method": {"name": "r²SCAN+rVV10, with Bader's analysis of the density", "program": "our DFT code", "known_error": "In our tests on over 100 crystals, our DFT code's and VASP's mean charges of an element differed by 0.01 e in the median, and by about 0.3 e at most, in perchlorates, where our DFT code's match a calculation with all the electrons."}, "notes": ["Sites are numbered by element in the order of the structure's list, and are given only where an element's atoms differ by 0.05 e or more.", "A Bader charge is not an oxidation state: in a salt it's usually smaller, and in an alloy it also counts how the atoms share the space.", "Our own script averages the atoms' charges, and gives any maximum of the density on a bond between two like atoms of a non-metal or metalloid to those atoms.", "Electrons between the atoms, as in an electride, count as an atom's unless the density has a maximum there."], "structure": {"cell": {"a": 9.25, "b": 9.3, "c": 14.679}, "sites": [["Ba", "8f", 0.25, 0.25, 0.25], ["Ba", "8h", 0, 0.2221, 0], ["Ni", "8i", 0, 0, 0.3312], ["As", "8i", 0, 0, 0.1777], ["As", "16n", 0.2058, 0, 0.4166]], "relaxed_in": "r²SCAN+rVV10", "starting_structure": "a calculated one from the Alexandria database"}, "values": {"mean_charges_e": {"Ba": 1.31, "Ni": -0.22, "As": -0.8}, "charges_of_unlike_sites_e": {"As1": -0.92, "As2": -0.74}, "mean_basin_volumes_Å3": {"Ba": 27.0, "Ni": 18.2, "As": 28.6}}, "ground_state": {"method": "r²SCAN+rVV10", "program": "our DFT code", "energy_above_hull_meV_per_atom": 114, "magnetic_order": "none"}, "run_times": {"this_property": ["Our DFT code, r²SCAN+rVV10 single point with Bader charges (12 atoms, 288 k-points): 33 s on 16 vCPUs (Intel Xeon)."]}}